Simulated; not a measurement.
{"formula": "CuSbOSe", "space_group": "Pmc2_1", "property": "relaxed structure and formation energy", "method": {"name": "r²SCAN", "program": "dft", "known_error": "On compounds other than oxides and halides in our tests, it missed measured formation enthalpies by 0.06 eV per atom and volumes by 1.6% on average. Its competing phases and elements may have used any of our builds. Put on one zero, their energies agreed within 0.13 meV per atom in nine of ten, but about one magnetic run in fifty ended in another state."}, "notes": ["A learned potential took the relaxation's first steps, and DFT finished it. No distortion of lower symmetry was looked for, except any that an order of spins or orbitals brings, so the crystal may be unstable against one.", "The values with spin–orbit coupling rest on a further run, with no atom moved. All the others leave it out.", "The hull is built from a list of measured and predicted phases of these elements, in the same method. Most of those were relaxed by a learned potential and then loosely by DFT, which in a few left the potential's cell as it was.", "In our tests the cohesive energies of 22 transition metals missed by 0.4 eV per atom on average, and a compound carries its elements' errors in proportion.", "A label such as Cu1 counts that element's sites, in the structure's order.", "The formation energy is relative to fcc Cu, rhombohedral Sb, O₂ molecules and trigonal Se.", "Our list of phases has no other structure of this formula, so none was compared.", "r²SCAN puts Cu's and Ag's filled d levels too high, so such a compound's gap is typically 0.6 to 1.1 eV too narrow, and can close."], "caution": "Some of these results are doubtful; see the notes after them.", "values": {"formation_energy_eV_per_atom": -0.653, "energy_above_hull_meV_per_atom": 56, "cohesive_energy_eV_per_atom": 3.6, "band_gap_eV": 0.68, "gap_is_direct": true, "least_direct_gap_eV": 0.68, "density_g_per_cm3": 6.27, "volume_Å3_per_atom": 18.56, "magnetic_order": "none", "formation_energy_with_spin_orbit_eV_per_atom": -0.643, "band_gap_with_spin_orbit_eV": 0.66, "least_direct_gap_with_spin_orbit_eV": 0.66, "dimensions_of_bonding": 3, "is_polar": true, "nearest_neighbours_Å": {"Sb–O": 2.05, "Cu–Se": 2.36}, "neighbours": {"Cu1": "3 Se (1 at 2.36, 1 at 2.37 and 1 at 2.64 Å) and 5 Cu at 2.49 to 2.92 Å", "Cu2": "3 Se (1 at 2.36, 1 at 2.38 and 1 at 2.47 Å) and 4 Cu (1 at 2.49, 1 at 2.79 and 2 at 2.93 Å)", "Sb1 and Sb2": "2 O at 2.07 to 2.16 Å (88 to 90° apart) and 3 Se (1 at 2.62 and 2 at 3.02 to 3.28 Å) [more O from 3.36 Å]", "Sb3": "4 O at 2.05 to 2.26 Å and 1 Se at 3.23 Å [1 more Se at 3.48 Å]", "O1 and O2": "3 Sb at 2.05 to 2.26 Å", "Se1": "2 Cu at 2.36 Å (70° apart) and 3 Sb (1 at 2.62 and 2 at 3.23 Å)", "Se2": "2 Cu at 2.36 Å (102° apart) and 1 Sb at 2.62 Å", "Se3": "4 Cu at 2.37 to 2.64 Å and 2 Sb at 3.02 and 3.28 Å"}, "shortest_distances_of_other_pairs_Å": {"Sb–Sb": 3.44, "Cu–Sb": 3.66}, "lowest_mixture_of_other_formulas": [{"formula": "Sb2O3", "space_group": "Fd-3m", "share_of_atoms": 0.417, "formation_energy_eV_per_atom": -1.406, "structure_is_from": "the Materials Project"}, {"formula": "CuSbSe2", "space_group": "Pnma", "share_of_atoms": 0.333, "formation_energy_eV_per_atom": -0.251, "structure_is_from": "the Materials Project"}, {"formula": "Cu3Se2", "space_group": "P-42_1m", "share_of_atoms": 0.208, "formation_energy_eV_per_atom": -0.191, "structure_is_from": "the Materials Project"}, {"formula": "Cu", "share_of_atoms": 0.042}], "energy_above_that_mixture_meV_per_atom": 56}, "structure": {"cell": {"a": 10.678, "b": 9.776, "c": 5.69}, "sites": [["Cu", "4c", 0.1265, 0.0341, 0], ["Cu", "4c", 0.3277, 0.0353, 0.3132], ["Sb", "2a", 0, 0.3343, 0.6954], ["Sb", "2b", 0.5, 0.3223, 0.5722], ["Sb", "4c", 0.254, 0.4012, 0.1265], ["O", "4c", 0.1428, 0.4725, 0.8238], ["O", "4c", 0.3655, 0.4572, 0.4497], ["Se", "2a", 0, 0.2213, 0.1126], ["Se", "2b", 0.5, 0.1701, 0.1922], ["Se", "4c", 0.2327, 0.1614, 0.6435]], "relaxed_in": "r²SCAN", "before_relaxation": {"source": "a calculated one from the Open Quantum Materials Database", "space_group": "Pmc2_1", "cell": {"a": 10.809, "b": 9.616, "c": 5.667}, "sites": [["Cu", "4c", 0.1468, 0.0348, 0], ["Cu", "4c", 0.3479, 0.0358, 0.3217], ["Sb", "2a", 0, 0.33, 0.7254], ["Sb", "2b", 0.5, 0.3285, 0.5938], ["Sb", "4c", 0.2504, 0.3954, 0.1594], ["O", "4c", 0.1365, 0.4702, 0.8549], ["O", "4c", 0.3641, 0.4686, 0.4653], ["Se", "2a", 0, 0.1994, 0.1385], ["Se", "2b", 0.5, 0.1946, 0.1841], ["Se", "4c", 0.2484, 0.1658, 0.6605]]}}, "notes_on_the_results": {"notes": ["With a gap as narrow as this crystal's, r²SCAN can put the wrong valley lowest, as it does in Ge.", "Through its 3 Se, Cu1 shares edges with 1 Cu and 1 Sb, and corners with 5 Cu (Cu–Se–Cu 70 to 122°) and 5 Sb. Through its 3 Se, Cu2 shares edges with 1 Cu and 1 Sb, and corners with 5 Cu (Cu–Se–Cu 72 to 122°) and 3 Sb. Through its 2 O and 3 Se, Sb1 shares edges with 2 Cu and 2 Sb, and corners with 6 Cu and 4 Sb (Sb–O/Se–Sb 117 to 127°). Through its 2 O and 3 Se, Sb2 shares edges with 2 Cu, and corners with 6 Cu and 6 Sb (Sb–O/Se–Sb 117 to 131°). Through its 4 O and 1 Se, Sb3 shares edges with 3 Sb, and corners with 2 Cu and 4 Sb (Sb–O/Se–Sb 114 to 131°).", "No moments survive from a start with parallel spins.", "The band gap is direct, at the zone-boundary point k = (0.5, 0.5, 0). Here k is in the reciprocal axes of the conventional cell."]}, "run_times": {"relaxation_and_ground_state": ["The learned potential PET-MAD, first guess at the structure, which DFT may not use (32 atoms): 12 s on 4 vCPUs (Intel Xeon).", "r²SCAN single point, 2 runs (32 atoms): 47 s (24 k-points) and 85 s (16 k-points, spin-polarised) on 4 vCPUs (Intel Xeon).", "r²SCAN single point, 2 runs (32 atoms): 20 s (64 k-points) and 21 s (72 k-points) on 16 vCPUs (AMD EPYC).", "r²SCAN relaxation (32 atoms, 45 k-points, 13 steps): 54 s on 16 vCPUs (AMD EPYC).", "r²SCAN single point with band energies, 2 runs (32 atoms, 54 k-points): 16 s (bands at 4 k-points) and 35 s (bands at 70 k-points) on 16 vCPUs (AMD EPYC).", "r²SCAN+SOC single point with band energies (32 atoms, 24 k-points, bands at 12 k-points): 2.6 min on 16 vCPUs (Intel Xeon).", "Together these used 91 vCPU-minutes."]}}